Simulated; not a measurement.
{"formula": "RhPt6Ge", "space_group": "Fmmm", "property": "plasma frequency and Fermi velocity", "method": {"name": "r²SCAN", "program": "The DFT code and BoltzTraP2 26.3.1", "known_error": "In our tests on 28 metals, its plasma frequencies missed the measured ones by 13% in the median and were mostly too high, most of all in the magnets Fe and FeSn, at 1.7 and 2.6 times the measured."}, "notes": ["BoltzTraP2 interpolated the bands from 5680 irreducible k-points. The sums over the Fermi surface are at 300 K, without spin–orbit coupling. The plasma frequency is Drude's, unscreened. All electrons are taken to have one mean free path λ, which isn't calculated. Correlations that make electrons heavier are left out."], "values": {"plasma_frequency_eV": 4.16, "rms_fermi_velocity_1e5_m_per_s": 3.06, "resistivity_times_mean_free_path_1e-16_ohm_m2": 9.94, "lowest_plasma_frequency_eV": 3.46, "highest_plasma_frequency_eV": 5.05, "resistivity_times_mean_free_path_along_best_axis_1e-16_ohm_m2": 7.1, "resistivity_times_mean_free_path_along_worst_axis_1e-16_ohm_m2": 13.6}, "structure": {"cell": {"a": 5.442, "b": 7.465, "c": 11.896}, "sites": [["Rh", "4a", 0, 0, 0], ["Pt", "8i", 0, 0, 0.2446], ["Pt", "16j", 0.25, 0.25, 0.1201], ["Ge", "4b", 0, 0, 0.5]], "relaxed_in": "r²SCAN", "starting_structure": "a calculated one from the Alexandria database"}, "ground_state": {"method": "r²SCAN", "program": "dft", "energy_above_hull_meV_per_atom": 92, "magnetic_order": "none"}, "notes_on_the_results": {"notes": ["The plasma frequency is 5.05 eV along a, 3.79 along b and 3.46 along c, with a root mean square of 4.16. On their own k-mesh, these sums have 1.06 states per eV and atom at the Fermi level.", "The resistivity times λ is 7.10 × 10⁻¹⁶ Ω m² along a, 11.4 along b and 13.6 along c, with a harmonic mean of 9.94."]}, "run_times": {"this_property": ["r²SCAN single point with band energies (8 atoms, 384 k-points, bands at 129 k-points): 19 s on 4 vCPUs (AMD EPYC).", "r²SCAN single point with band energies, 13 runs (8 atoms, 384 k-points): from 8 s (bands at 320 k-points) to 25 s (bands at 1,136 k-points) on 16 vCPUs (AMD EPYC), summing to 3.8 min.", "BoltzTraP2, band interpolation and Boltzmann transport, 4 runs (8 atoms, 9 bands): from 4 s (129 irreducible k-points) to 23 s (2,032 irreducible k-points) on 4 vCPUs (Intel Xeon), summing to 38 s.", "BoltzTraP2, band interpolation and Boltzmann transport (8 atoms, 9 bands, 5,680 irreducible k-points): 98 s on 32 vCPUs (AMD EPYC).", "Together these used 2.0 vCPU-hours."]}}